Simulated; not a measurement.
{"formula": "NaYZnSe3", "space_group": "P2_1/m", "property": "relaxed structure and formation energy", "method": {"name": "r²SCAN+rVV10", "program": "dft"}, "notes": ["A learned potential took the relaxation's first steps, and DFT finished it. No distortion of lower symmetry was looked for, except any that an order of spins or orbitals brings, so the crystal may be unstable against one.", "The hull is built from a list of measured and predicted phases of these elements, in the same method. Most of those were relaxed by a learned potential and then loosely by DFT, which in a few left the potential's cell as it was.", "In our tests the cohesive energies of 22 transition metals missed by 0.4 eV per atom on average, and a compound carries its elements' errors in proportion.", "A label such as Se1 counts that element's sites, in the structure's order.", "The formation energy is relative to bcc Na, hcp Y (ferromagnetic in r²SCAN+rVV10, unlike the real metal; the moments lower that metal by about 40 meV per Y atom), hcp Zn and trigonal Se.", "Our list of phases has no other structure of this formula, so none was compared.", "The gap in r²SCAN+rVV10 is typically 20 to 30% too narrow, by our tests."], "structure": {"cell": {"a": 8.27, "b": 4.046, "c": 9.454, "beta": 103.33}, "sites": [["Na", "2e", 0.1924, 0.25, 0.2069], ["Y", "2e", 0.6702, 0.25, 0.1483], ["Zn", "2e", 0.0836, 0.25, 0.5997], ["Se", "2e", 0.0867, 0.25, 0.8558], ["Se", "2e", 0.5648, 0.25, 0.8396], ["Se", "2e", 0.7779, 0.25, 0.4726]], "relaxed_in": "r²SCAN+rVV10", "before_relaxation": {"source": "a calculated one from the Alexandria database", "space_group": "P2_1/m", "cell": {"a": 8.392, "b": 4.098, "c": 10.044, "beta": 105.95}, "sites": [["Na", "2e", 0.1894, 0.25, 0.1797], ["Y", "2e", 0.672, 0.25, 0.1482], ["Zn", "2e", 0.0806, 0.25, 0.6019], ["Se", "2e", 0.0837, 0.25, 0.8482], ["Se", "2e", 0.5642, 0.25, 0.851], ["Se", "2e", 0.7773, 0.25, 0.4579]]}}, "values": {"formation_energy_eV_per_atom": -1.518, "energy_above_hull_meV_per_atom": 89, "cohesive_energy_eV_per_atom": 4.06, "band_gap_eV": 2.34, "gap_is_direct": true, "least_direct_gap_eV": 2.34, "density_g_per_cm3": 4.47, "volume_Å3_per_atom": 25.65, "magnetic_order": "none", "dimensions_of_bonding": 3, "is_polar": false, "nearest_neighbours_Å": {"Zn–Se": 2.41, "Y–Se": 2.83, "Na–Se": 2.95}, "neighbours": {"Na": "7 Se at 2.95 to 3.60 Å", "Y": "6 Se at 2.83 to 2.99 Å [YSe₆ octahedron]", "Zn": "4 Se (1 at 2.41, 2 at 2.50 and 1 at 2.54 Å) and 2 Zn at 2.89 Å [ZnSe₄ tetrahedron, angles 105 to 112°]", "Se1": "1 Zn at 2.41 Å, 2 Y at 2.86 Å and 3 Na (2 at 3.02 and 1 at 3.23 Å)", "Se2": "3 Y (2 at 2.83 and 1 at 2.85 Å) and 2 Na at 2.95 Å", "Se3": "3 Zn (2 at 2.50 and 1 at 2.54 Å), 1 Y at 2.99 Å and 2 Na at 3.60 Å"}, "shortest_distances_of_other_pairs_Å": {"Y–Zn": 3.42, "Na–Zn": 3.82}, "lowest_mixture_of_other_formulas": [{"formula": "NaYSe2", "space_group": "R-3m", "share_of_atoms": 0.667, "formation_energy_eV_per_atom": -1.995, "structure_is_from": "the Materials Project"}, {"formula": "ZnSe", "space_group": "F-43m", "share_of_atoms": 0.333, "formation_energy_eV_per_atom": -0.828, "structure_is_from": "the Materials Project"}], "energy_above_that_mixture_meV_per_atom": 89}, "notes_on_the_results": {"notes": ["Through its 7 Se, Na shares faces with 2 Na, edges with 2 Na, 4 Y and 3 Zn, and corners with 6 Y and 3 Zn. Through its 6 Se, Y shares edges with 4 Na, 4 Y and 2 Zn, and corners with 6 Na and 1 Zn. Through its 4 Se, Zn shares edges with 3 Na, 2 Y and 2 Zn, and corners with 3 Na, 1 Y and 2 Zn (Zn–Se–Zn 108°).", "No moments survive from a start with parallel spins.", "The band gap is direct, at Γ."], "on_the_method": {"known_error": "On compounds with a large volume per atom in our tests, it missed measured formation enthalpies by 0.06 eV per atom and volumes by 1.7% on average. Its competing phases and elements may have used any of our builds. Put on one zero, their energies agreed within 0.13 meV per atom in nine of ten, but about one magnetic run in fifty ended in another state."}}, "run_times": {"relaxation_and_ground_state": ["The learned potential PET-MAD, first guess at the structure, which DFT may not use (12 atoms): 11 s on 4 vCPUs (Intel Xeon).", "r²SCAN+rVV10 single point (12 atoms, 30 k-points, spin-polarised): 19 s on 4 vCPUs (Intel Xeon).", "r²SCAN+rVV10 single point (12 atoms, 120 k-points): 7 s on 16 vCPUs (Intel Xeon).", "r²SCAN+rVV10 relaxation (12 atoms, 30 k-points, 7 steps): 10 s on 16 vCPUs (Intel Xeon).", "r²SCAN+rVV10 single point with band energies (12 atoms, 30 k-points, bands at 88 k-points): 9 s on 16 vCPUs (Intel Xeon).", "r²SCAN+rVV10 single point with band energies (12 atoms, 30 k-points, bands at 12 k-points): 12 s on 4 vCPUs (Intel Xeon).", "Together these used 9.7 vCPU-minutes."]}}